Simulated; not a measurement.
{"title": "H* + H* → H₂(g), with both atoms from the first of two neighbouring top atoms that aren't dimerised (GeH–H and GeH–H) on H-covered Si(001)-2×1, with its top three layers of Ge", "sort": "recombinative desorption", "process": "epitaxy on Si from the vapour, or its doping, pretreatment or contamination", "equation": "H* + H* → H₂(g)", "surface": "H-covered Si(001)-2×1, with its top three layers of Ge: rows of dimers, of which one in eight is opened into two units like those of the dihydride. Each dangling bond bears H. The site is two neighbouring top atoms that aren't dimerised (Ge and Ge), which each bear H. Each also has an outer H. In this step both atoms leave the first. A later move of H from the second, which would give a monohydride dimer, wasn't sought. In the equation, * marks a group on the surface.", "series": [{"series": "recombinative desorption, as the site changes (reaction: H* + H* → H₂(g); crystal: Si; face: (001)-2×1; cover of the other sites: H; top layers: with its top three layers of Ge)", "what_changes": "the site", "here": "with both atoms from the first of two neighbouring top atoms that aren't dimerised (GeH–H and GeH–H)"}, {"series": "recombinative desorption, as the top layers change (reaction: H* + H* → H₂(g); crystal: Si; face: (001)-2×1; cover of the other sites: H; site: two neighbouring top atoms that aren't dimerised, of which only the first reacts)", "what_changes": "the top layers", "here": "with its top three layers of Ge, with both atoms from the first of two neighbouring top atoms that aren't dimerised (GeH–H and GeH–H)"}, {"series": "recombinative desorption, as the reaction changes (crystal: Si; face: (001)-2×1; cover of the other sites: H; site: two neighbouring top atoms that aren't dimerised, of which only the first reacts; top layers: with its top three layers of Ge)", "what_changes": "the reaction", "here": "H* + H* → H₂(g), with both atoms from the first of two neighbouring top atoms that aren't dimerised (GeH–H and GeH–H)"}], "method": {"slab": "The slab has 7 atomic layers, and was built at the bulk's r²SCAN+rVV10 lattice constants. Its lowest two layers are held, as is the underside's ending of H. The top's reconstruction and cover were chosen, and weren't tested against others. For this record DFT relaxed all but the 64 held atoms of the slab's 162 (Ge₄₈Si₆₄H₅₀), in a periodic cell of 15.37 by 15.37 Å at 90° (2.36 nm²) that is 25 Å high.", "dft": "Plane-wave PAW DFT in our DFT code, with a cutoff of 510 eV (around which the plane waves fade out), the single k-point (0.25, 0.25), Gaussian smearing of 0.02 eV and a dipole correction. Each gas is one molecule in a box, at the same cutoff. Structures were converged on r²SCAN+rVV10's own forces, to 0.03 eV/Å unless a doubt says otherwise, by our optimiser, in which a learned potential only chooses the next point. Each energy is then a single point with a search for lower electronic states, magnetic ones included. The values in HSE06-D3(BJ), rev-vdW-DF2, RPBE and ωB97M-V are such single points on r²SCAN+rVV10's structures, and not those methods' own minima or saddles. RPBE has no dispersion term, so can put a state that dispersion binds, as it does a large adsorbed molecule, far too high.", "search": "Paths were searched with the potential PET-MAD (PET-MAD-S 1.6, learned from r²SCAN without spin), with D3(BJ) added. From 1 choice of reacting atoms it relaxed 107 poses with the bonds half made, tried to climb from 13 of them to saddles, and drove the bonds from 10 other starts, and found 23 paths, repeats included. 3 of the lowest paths were then tried in DFT. The record gives one that runs downhill from the gas if there is one, and otherwise the lowest, preferring those without side reactions. Each saddle has a negative curvature in DFT, and was followed down on both sides. A lower path, or another reaction altogether, may exist.", "clusters": "A value “on a cluster” is the slab's in ωB97M-V, plus the named method's less ωB97M-V's on H12Ge4, which is cut from each structure around the reacting atoms, with H on its 8 cut bonds. A gas is its own cluster. Those runs are our DFT code's, all-electron and scalar-relativistic, with the functionals in x2c-TZVPPall with added diffuse functions, and with no counterpoise correction. CCSD(T) is on restricted Hartree–Fock orbitals, with a frozen core and frozen natural orbitals, in x2c-TZVPPall, and MP2 adds the step to x2c-QZVPPall with diffuse functions, without extrapolating. Whatever the cluster leaves out, such as most of a molecule's binding by dispersion, stays the hybrid's. As a test of the cut, the change from r²SCAN+rVV10 to ωB97M-V in the barrier differs by 0.02 eV between cluster and slab, or 1% of that value.", "zero_point_terms": "They are harmonic, from the vibrations of 5 atoms at and around the reacting bonds, with all the others held. Each is for r²SCAN+rVV10's own states, and needn't suit a method whose value is between others.", "warnings": "The optimiser's points go through the program's interface for dynamics, which can warn of a trajectory's energy whenever the search jumps to an unrelated structure. A real change of electronic state at a given structure shows against its single point, and is then listed as a doubt."}, "known_errors": ["This sort of step missed our check against measurements. Against 6 measured barriers to the desorption of H₂ from Si, Ge and diamond, and of HCl and HBr from Ge, with zero-point terms added and the lowest of our mechanisms for each, r²SCAN+rVV10 was off by 0.33 eV on average (15% of their mean size), and too high in 4. On the same structures the error was 0.34 eV (15%) in HSE06-D3(BJ), 0.43 eV (19%) in rev-vdW-DF2, 0.49 eV (21%) in RPBE. Of 8 differences over 0.3 eV between those cases, r²SCAN+rVV10 had the right sign in 8, and was off by 0.63 eV (39%) on average. Most of the references rest on desorption peaks with an assumed prefactor, and are uncertain by about 15%. The largest misses, on diamond, are each for one mechanism. ", "In 94 random steps of this kind, a second search with two to four times the tries found a path more than 0.1 eV lower, or one with no barrier, in 6, where barriers averaged 1.0 eV. Six slower ones hadn't ended, and neither search can find a mechanism that wasn't among its routes.", "On our structures, mostly of non-metals, VASP's single points repeated 133 of r²SCAN+rVV10's barriers to 0.008 eV on average (1% of their mean size), and 159 reaction energies to 0.012 eV (1%). A finer k-mesh moved such values by under 0.01 eV on average (under 1%), and by 0.17 eV at most.", "Energies are electronic ones, extrapolated to no smearing, with no zero-point, thermal or entropy terms and no spin–orbit coupling. They hold for this slab and coverage, and the slab's size wasn't varied for this case."], "doubts": ["Some of these results are doubtful; see the notes after them."], "reacting_bonds": {"site_and_mechanism": "both atoms leave one Ge atom", "bonds_to_form": ["H145–H161"], "bonds_to_break": ["Ge11–H145", "Ge11–H161"]}, "outcome": "One saddle was found on the path.", "values": [{"quantity": "barrier", "definition": "The energy of the saddle less that of the surface before the step.", "eV": {"r²SCAN+rVV10": 1.66, "CCSD(T) on a cluster": 1.83, "HSE06-D3(BJ)": 1.73, "rev-vdW-DF2": 1.5, "RPBE": 1.56, "ωB97M-V": 1.83}, "agreement": "The slab's 4 methods with dispersion span 0.33 eV, or 20% of r²SCAN+rVV10's value.", "zero_point_term_to_add_eV": {"r²SCAN+rVV10": -0.12}}, {"quantity": "reverse barrier", "definition": "The energy of the saddle less that of the path's end.", "eV": {"r²SCAN+rVV10": 0.59, "CCSD(T) on a cluster": 0.56, "HSE06-D3(BJ)": 0.7, "rev-vdW-DF2": 0.72, "RPBE": 0.72, "ωB97M-V": 0.62}, "agreement": "The slab's 4 methods with dispersion span 0.13 eV, or 22% of r²SCAN+rVV10's value.", "zero_point_term_to_add_eV": {"r²SCAN+rVV10": -0.07}}, {"quantity": "reaction energy", "definition": "The energy of the products apart less that of the surface before the step. It's negative where the step releases energy. The surface after was relaxed from this path's end, and may not be in its lowest form.", "eV": {"r²SCAN+rVV10": 0.84, "CCSD(T) on a cluster": 1.07, "HSE06-D3(BJ)": 0.88, "rev-vdW-DF2": 0.51, "RPBE": 0.34, "ωB97M-V": 1.04}, "agreement": "The slab's 4 methods with dispersion agree on the sign, and span 0.53 eV, or 63% of r²SCAN+rVV10's value. RPBE, without dispersion, has the same sign as r²SCAN+rVV10.", "zero_point_term_to_add_eV": {"r²SCAN+rVV10": -0.13}}, {"quantity": "reaction energy before anything leaves", "definition": "The energy of the path's end less that of the surface before the step.", "eV": {"r²SCAN+rVV10": 1.07, "CCSD(T) on a cluster": 1.27, "HSE06-D3(BJ)": 1.03, "rev-vdW-DF2": 0.78, "RPBE": 0.84, "ωB97M-V": 1.21}, "agreement": "The slab's 4 methods with dispersion agree on the sign, and span 0.43 eV, or 40% of r²SCAN+rVV10's value. RPBE, without dispersion, has the same sign as r²SCAN+rVV10.", "zero_point_term_to_add_eV": {"r²SCAN+rVV10": -0.04}}, {"quantity": "desorption energy of what leaves", "definition": "The energy of the products apart less that of the path's end. It includes the surface's relaxation afterwards, and no barrier to it was searched for.", "eV": {"r²SCAN+rVV10": -0.23, "CCSD(T) on a cluster": -0.2, "HSE06-D3(BJ)": -0.15, "rev-vdW-DF2": -0.27, "RPBE": -0.5, "ωB97M-V": -0.17}, "agreement": "The slab's 4 methods with dispersion agree on the sign, and span 0.12 eV, or 52% of r²SCAN+rVV10's value. RPBE, without dispersion, has the same sign as r²SCAN+rVV10.", "zero_point_term_to_add_eV": {"r²SCAN+rVV10": -0.09}}], "rate_constants": {"about": "log₁₀ of rates in s⁻¹ over one saddle at one site, by harmonic transition-state theory. Each takes its method's energies, and r²SCAN+rVV10's quantum vibrations of the atoms that the zero-point terms cover, with those under 50 cm⁻¹ raised to that. The spread is that of the methods with dispersion. It isn't the whole error, since tunnelling, other paths, anharmonic motion and the other atoms' entropy are left out. None is given where a barrier is too low for the theory, or from a molecule that the method binds by under 3kT. They haven't been checked against measurements, and aren't rates of growth or etching.", "tables": [{"of": "From the surface before the step over the saddle.", "rates": [{"celsius": 400, "log10_per_second": {"r²SCAN+rVV10": 1.8, "CCSD(T) on a cluster": 0.6, "HSE06-D3(BJ)": 1.3, "rev-vdW-DF2": 3.0, "RPBE": 2.6, "ωB97M-V": 0.6}, "spread_in_decades": 2.4}, {"celsius": 600, "log10_per_second": {"r²SCAN+rVV10": 4.5, "CCSD(T) on a cluster": 3.6, "HSE06-D3(BJ)": 4.2, "rev-vdW-DF2": 5.5, "RPBE": 5.2, "ωB97M-V": 3.6}, "spread_in_decades": 1.9}, {"celsius": 800, "log10_per_second": {"r²SCAN+rVV10": 6.3, "CCSD(T) on a cluster": 5.5, "HSE06-D3(BJ)": 6.0, "rev-vdW-DF2": 7.1, "RPBE": 6.8, "ωB97M-V": 5.5}, "spread_in_decades": 1.6}, {"celsius": 1000, "log10_per_second": {"r²SCAN+rVV10": 7.5, "CCSD(T) on a cluster": 6.8, "HSE06-D3(BJ)": 7.2, "rev-vdW-DF2": 8.1, "RPBE": 7.9, "ωB97M-V": 6.8}, "spread_in_decades": 1.3}]}]}, "states": {"about": "All of these are r²SCAN+rVV10's, unless a key names another method. An atom's number is its place in the cell, and a bonded neighbour is any atom within about 1.3 times the sum of the covalent radii, which at a saddle can be a mere contact. Energies count from the surface before the step, with any arriving gas far away. An imaginary wavenumber is from DFT's curvature along a direction that the optimiser's model gave, so its size is a lower limit. Stiff vibrations are the harmonic ones above 1300 cm⁻¹, of the atoms around the reacting bonds alone. Bader's charges are left out where their basins were doubtful, and on a slab with covalent bonds between like atoms, where their signs can mislead. Löwdin's are on another scale, and are too positive by the electrons that their orbitals miss, as their mean shows. A slab's gap and edges are those of the whole thin slab at its k-points, surface states and underside included, so they aren't the material's own. Those points omit Γ, so they can overstate even the slab's gap, and serve only to compare states. Where a molecule has no bound empty level, its LUMO is a state of its box. The dipole is the whole cell's, and is positive where its positive end is on top.", "in_order": [{"state": "the surface before the step", "is": "a minimum", "energy_eV": 0.0, "lengths_Å": {"H145–H161": 2.47, "Ge11–H145": 1.53, "Ge11–H161": 1.53}, "stiff_vibrations_per_cm": [2085, 2110], "bonded_neighbours_Å": {"Ge11": "H161 1.53, H145 1.53, Ge27 2.40, Ge23 2.40", "H145": "Ge11 1.53", "H161": "Ge11 1.53"}, "loewdin_charges_e": {"Ge11": 0.17, "H145": -0.04, "H161": -0.03, "mean of all atoms": 0.03}, "gap_eV": {"r²SCAN+rVV10": 1.8, "HSE06-D3(BJ)": 2.23}, "band_edges_from_the_vacuum_eV": {"r²SCAN+rVV10": {"highest_filled": -5.02, "lowest_empty": -3.21}, "HSE06-D3(BJ)": {"highest_filled": -5.22, "lowest_empty": -2.99}}, "dipole_e_Å": 0.25}, {"state": "the path's start", "is": "a minimum", "energy_eV": 0.0, "lengths_Å": {"H145–H161": 2.47, "Ge11–H145": 1.53, "Ge11–H161": 1.53}}, {"state": "the saddle", "is": "a saddle", "energy_eV": 1.66, "lengths_Å": {"H145–H161": 1.26, "Ge11–H145": 1.71, "Ge11–H161": 1.59}, "angles_deg": {"Ge11–H145–H161": 63, "Ge11–H161–H145": 72}, "imaginary_wavenumber_per_cm": 1105, "stiff_vibrations_per_cm": [1522, 1878], "bonded_neighbours_Å": {"Ge11": "H161 1.59, H145 1.71, Ge27 2.43, Ge23 2.43", "H145": "Ge11 1.71", "H161": "Ge11 1.59"}, "loewdin_charges_e": {"Ge11": -0.05, "H145": 0.07, "H161": 0.07, "mean of all atoms": 0.03}, "gap_eV": {"r²SCAN+rVV10": 1.8, "HSE06-D3(BJ)": 2.23}, "dipole_e_Å": 0.24}, {"state": "the path's end", "is": "a minimum", "energy_eV": 1.07, "lengths_Å": {"H145–H161": 0.76, "Ge11–H145": 2.4, "Ge11–H161": 2.18}, "stiff_vibrations_per_cm": [4049], "bonded_neighbours_Å": {"Ge11": "H162 1.89, Ge23 2.49, Ge27 2.49", "H145": "H161 0.76", "H161": "H145 0.76"}, "loewdin_charges_e": {"Ge11": 0.05, "H145": 0.04, "H161": 0.07, "mean of all atoms": 0.03}, "gap_eV": {"r²SCAN+rVV10": 1.77, "HSE06-D3(BJ)": 2.2}, "dipole_e_Å": 0.25, "other_bonds_since_the_reactants": "Ge11–H162 formed"}, {"state": "the surface after the step", "is": "a minimum", "bonded_neighbours_Å": {"Ge11": "H162 1.82, Ge27 2.47, Ge23 2.47"}, "loewdin_charges_e": {"Ge11": 0.05, "mean of all atoms": 0.03}, "gap_eV": {"r²SCAN+rVV10": 1.47, "HSE06-D3(BJ)": 1.95}, "band_edges_from_the_vacuum_eV": {"r²SCAN+rVV10": {"highest_filled": -5.02, "lowest_empty": -3.54}, "HSE06-D3(BJ)": {"highest_filled": -5.21, "lowest_empty": -3.26}}, "dipole_e_Å": 0.21, "other_bonds_since_the_reactants": "Ge11–H162 formed"}, {"state": "the leaving gas", "is": "a molecule of H₂", "lengths_Å": {"H145–H161": 0.74}, "stiff_vibrations_per_cm": [4429], "bonded_neighbours_Å": {"H145": "H161 0.74", "H161": "H145 0.74"}, "loewdin_charges_e": {"H145": 0.04, "H161": 0.04, "mean of all atoms": 0.04}, "homo_lumo_gap_eV": {"r²SCAN+rVV10": 10.91, "HSE06-D3(BJ)": 11.49}}]}, "structures": {"about": "Positions in Å of the reacting groups and the atoms that hold them, with the vacuum along +z. The slab is periodic in its plane, so two bonded atoms may be printed a cell apart. The minima and saddles are r²SCAN+rVV10's.", "the path's start": "Ge11 7.52 7.69 15.32; Ge23 7.73 5.76 13.91; Ge27 7.73 9.61 13.91; H145 6.10 7.69 15.92; H161 8.51 7.69 16.49; H162 10.71 7.69 16.49", "the saddle": "Ge11 7.87 7.69 15.40; Ge23 7.72 5.76 13.92; Ge27 7.72 9.62 13.92; H145 6.19 7.69 15.08; H161 6.55 7.69 16.29; H162 10.68 7.69 16.48", "the path's end": "Ge11 8.01 7.69 15.68; Ge23 7.78 5.88 13.98; Ge27 7.78 9.50 13.98; H145 5.63 7.69 15.37; H161 5.88 7.69 16.09; H162 9.90 7.69 15.78"}, "notes_on_the_results": {"doubts": ["The products apart lie below the path's end, so the surface or the molecule has rearranged, and the desorption energy is no plain binding energy."]}, "run_times": ["relaxations with the learned potential PET-MAD and D3(BJ) (162 atoms): 51 s on 8 vCPUs (AMD EPYC).", "search for the step's paths with the learned potential PET-MAD and D3(BJ) (162 atoms): 3,805 s on 16 vCPUs (AMD EPYC).", "r²SCAN+rVV10 relaxation in our DFT code, with the learned potential PET-MAD choosing the steps, 2 runs (160 to 162 atoms): 79 to 104 s each on 16 vCPUs (AMD EPYC).", "r²SCAN+rVV10 single point in our DFT code, with a search for lower electronic states, 6 runs (160 to 162 atoms): 129 to 1,311 s each on 16 vCPUs (AMD EPYC, Intel Xeon).", "r²SCAN+rVV10 search for saddles and their ends in our DFT code, with the learned potential PET-MAD choosing the steps (162 atoms): 1,062 s on 16 vCPUs (AMD EPYC).", "r²SCAN+rVV10 relaxation of a molecule in our DFT code, with the learned potential PET-MAD choosing the steps (2 atoms): 21 s on 8 vCPUs (AMD EPYC).", "r²SCAN+rVV10 single point of a molecule in our DFT code, with a search for lower electronic states (2 atoms): 23 s on 8 vCPUs (AMD EPYC).", "rev-vdW-DF2 single point of a molecule in our DFT code, with a search for lower electronic states (2 atoms): 17 s on 8 vCPUs (AMD EPYC).", "RPBE single point of a molecule in our DFT code, with a search for lower electronic states (2 atoms): 12 s on 8 vCPUs (AMD EPYC).", "HSE06-D3(BJ) single point of a molecule in our DFT code, with a search for lower electronic states (2 atoms): 17 s on 8 vCPUs (AMD EPYC).", "ωB97M-V single point of a molecule in our DFT code, with a search for lower electronic states (2 atoms): 41 s on 8 vCPUs (AMD EPYC).", "rev-vdW-DF2 single point in our DFT code, with a search for lower electronic states (162 atoms): 108 s on 16 vCPUs (AMD EPYC).", "RPBE single point in our DFT code, with a search for lower electronic states (162 atoms): 73 s on 16 vCPUs (AMD EPYC).", "HSE06-D3(BJ) single point in our DFT code, with a search for lower electronic states (162 atoms): 27 s on one H200.", "ωB97M-V single point in our DFT code, with a search for lower electronic states (162 atoms): 77 s on one H200.", "rev-vdW-DF2 single points on 3 structures in our DFT code, with a search for lower electronic states (162 atoms): 321 s on 16 vCPUs (AMD EPYC).", "RPBE single points on 3 structures in our DFT code, with a search for lower electronic states (162 atoms): 393 s on 16 vCPUs (Intel Xeon).", "HSE06-D3(BJ) single points on 3 structures in our DFT code, with a search for lower electronic states (162 atoms): 79 s on one H200.", "ωB97M-V single points on 3 structures in our DFT code, with a search for lower electronic states (162 atoms): 260 s on one H200.", "r²SCAN+rVV10 force constants by finite differences in our DFT code, 4 runs (160 to 162 atoms): 320 to 718 s each on 16 vCPUs (AMD EPYC, Intel Xeon).", "r²SCAN+rVV10 force constants by finite differences in our DFT code (2 atoms): 36 s on 8 vCPUs (Intel Xeon).", "single points of a molecule or a capped cluster in HSE06-D3(BJ), ωB97M-V, r²SCAN+rVV10, in a triple-zeta basis, in our DFT code, 5 runs (2 to 16 atoms): 5 to 14 s each on 8 vCPUs (AMD EPYC).", "CCSD(T) of a molecule or a capped cluster in a triple-zeta basis, with MP2 in a quadruple-zeta one, in our DFT code, 4 runs (14 to 16 atoms): 44 to 60 s each on 16 vCPUs (AMD EPYC).", "CCSD(T) of a molecule or a capped cluster in a triple-zeta basis, with MP2 in a quadruple-zeta one, in our DFT code (2 atoms): 5 s on 8 vCPUs (AMD EPYC)."]}